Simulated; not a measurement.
{"material": "amorphous Ta₀.₉Si₀.₁O₂.₄₅ on Si", "family": "amorphous insulators on silicon, germanium and other cubic channels", "design": {"channel": "Si", "host": "Ta", "guest": "Si", "share": 0.1, "nitrogen": 0}, "what": "one cell of amorphous Ta₀.₉Si₀.₁O₂.₄₅", "formula": "Ta26O71Si3", "method": "Quenched from the melt with the learned potential PET-MAD, which also gave the vibrations, and relaxed with its cell in r²SCAN (our DFT code). The gap with vibrations is from one snapshot, so its difference from the gap at rest is noisy. A gap is at Γ. It passes over one filled level for every 20 anions, and up to as many empty ones that are spread over fewer than ten atoms. The optical permittivity is from r²SCAN in VASP.", "check_against_measurements": {"summary": "This method failed its check, against internal photoemission from one group on 12 channels and photoemission from seven groups on silicon. Between channels, a change in the insulator's conduction edge over the channel's valence edge was 0.68 eV off (root mean square), where 0.5 was allowed and predicting no change gives 0.70. A change of insulator was 0.69 eV off for electrons, against 0.64, and 0.87 for holes, against 0.92. Without silica, both were about twice as far off as predicting no change. Against internal photoemission, the conduction edges of insulators other than silica lay 0.5 eV too low on silicon, on average, and 0.5 eV too high on germanium. Barriers for holes were 0.7 eV too high on average, and Al₂O₃'s and HfO₂'s on silicon 0.9 to 2.3 eV too high. Nine of the alloy channels weren't compared, SiGe among them. The channel's gap, which the barrier for electrons subtracts, is unchecked, as are the density, the permittivity and the bonds.", "properties": {}}, "caveats": ["By our own rule, a cell is partly crystallised if its cations' strongest Bragg peak is over half a perfect crystal's. Glassy ones have 0.15 to 0.4 of it, and some lie between.", "The hybrid's gaps of these glasses can miss those of real films by about 2 eV either way. Silica's is 9.9 eV against a measured 8.9 (Afanas'ev and Stesmans, 2000)."], "quench_ps": 13.8, "partly_crystallised": false, "density_g_cm3": 6.714, "optical_permittivity_zz": 3.732, "gap_ev": {"r2scan": 3.941, "hse06": 5.012, "dielectric_dependent_pbe0": 5.946, "dielectric_dependent_pbe0_with_vibrations": 5.74}, "cations": {"Si": {"anions_around": 4.333, "median_bond_angstrom": 1.638}, "Ta": {"anions_around": 5.769, "median_bond_angstrom": 1.954}}, "largest_force_left_ev_angstrom": 0.021, "structure_from_learned_potential": {"lattice_angstrom": [[11.56, 0.0, 0.0], [0.0, 11.56, 0.0], [0.0, 0.0, 11.56]], "sites_fractional": [["Si", 0.1884, 0.6499, 0.3588], ["Ta", 0.2751, 0.9122, 0.6461], ["Si", 0.785, 0.3431, 0.0567], ["Ta", 0.6843, 0.6168, 0.6106], ["Ta", 0.1795, 0.5475, 0.9405], ["O", 0.28, 0.6069, 0.4608], ["O", 0.2435, 0.4115, 0.8685], ["Ta", 0.5966, 0.1232, 0.1], ["O", 0.0847, 0.4576, 0.0601], ["O", 0.2104, 0.0572, 0.6247], ["O", 0.0523, 0.219, 0.9202], ["O", 0.3013, 0.855, 0.4853], ["O", 0.3421, 0.5758, 0.9913], ["Ta", 0.36, 0.2989, 0.8142], ["O", 0.1287, 0.5492, 0.2823], ["O", 0.7927, 0.737, 0.0017], ["O", 0.5737, 0.592, 0.0073], ["O", 0.008, 0.1581, 0.709], ["O", 0.4121, 0.7717, 0.6415], ["O", 0.76, 0.1638, 0.7507], ["O", 0.0518, 0.3653, 0.6066], ["O", 0.8843, 0.3372, 0.4309], ["Ta", 0.8279, 0.9997, 0.293], ["O", 0.6462, 0.7739, 0.6535], ["Ta", 0.0373, 0.7067, 0.7503], ["O", 0.8846, 0.3575, 0.7866], ["Ta", 0.1826, 0.8508, 0.0263], ["Ta", 0.5433, 0.8704, 0.7371], ["O", 0.9966, 0.578, 0.8913], ["O", 0.1798, 0.016, 0.3498], ["O", 0.3861, 0.9456, 0.7573], ["O", 0.0891, 0.7325, 0.4117], ["O", 0.9626, 0.8012, 0.8509], ["O", 0.5009, 0.2373, 0.745], ["O", 0.4333, 0.952, 0.303], ["Ta", 0.1154, 0.1668, 0.2973], ["Ta", 0.1334, 0.217, 0.6191], ["O", 0.8879, 0.0227, 0.9007], ["O", 0.8893, 0.5819, 0.1861], ["O", 0.3035, 0.1633, 0.8684], ["Ta", 0.0143, 0.4643, 0.2008], ["O", 0.583, 0.1376, 0.9415], ["O", 0.2724, 0.2368, 0.2828], ["O", 0.7963, 0.4703, 0.9887], ["O", 0.6457, 0.3186, 0.3567], ["Ta", 0.1762, 0.1472, 0.9862], ["Ta", 0.6093, 0.1146, 0.7732], ["Ta", 0.7434, 0.6214, 0.1193], ["O", 0.9475, 0.571, 0.6849], ["O", 0.5301, 0.585, 0.5593], ["Ta", 0.9295, 0.7359, 0.4609], ["O", 0.7309, 0.5866, 0.7707], ["O", 0.1116, 0.199, 0.463], ["Ta", 0.8632, 0.5065, 0.8302], ["O", 0.2721, 0.2907, 0.6712], ["O", 0.1283, 0.1159, 0.1368], ["O", 0.2516, 0.9132, 0.1531], ["O", 0.5017, 0.7519, 0.3829], ["O", 0.4634, 0.1821, 0.1677], ["Ta", 0.4162, 0.6914, 0.5021], ["Ta", 0.7784, 0.2584, 0.3264], ["O", 0.6833, 0.7329, 0.215], ["O", 0.4144, 0.4005, 0.1718], ["O", 0.4703, 0.7672, 0.1322], ["O", 0.9561, 0.5633, 0.4448], ["O", 0.1571, 0.8231, 0.7037], ["Ta", 0.9037, 0.1753, 0.8394], ["O", 0.1787, 0.6292, 0.7976], ["Ta", 0.5634, 0.8506, 0.2512], ["O", 0.1524, 0.6874, 0.0323], ["O", 0.8323, 0.2417, 0.9764], ["O", 0.0555, 0.323, 0.2647], ["O", 0.3188, 0.8091, 0.9438], ["O", 0.7331, 0.143, 0.1938], ["O", 0.7631, 0.4695, 0.5842], ["O", 0.6454, 0.3143, 0.0696], ["O", 0.5774, 0.9671, 0.1238], ["O", 0.469, 0.3786, 0.9264], ["O", 0.2673, 0.7368, 0.284], ["Ta", 0.4411, 0.7082, 0.9865], ["Ta", 0.9213, 0.444, 0.5458], ["Si", 0.3525, 0.2712, 0.1759], ["O", 0.6521, 0.4994, 0.1759], ["O", 0.9626, 0.778, 0.6082], ["O", 0.6346, 0.956, 0.8409], ["O", 0.8523, 0.3537, 0.1804], ["O", 0.8201, 0.9444, 0.1314], ["O", 0.5238, 0.757, 0.8573], ["O", 0.1645, 0.99, 0.9361], ["Ta", 0.2846, 0.9007, 0.3186], ["Ta", 0.5303, 0.4407, 0.0635], ["O", 0.8976, 0.8692, 0.3706], ["Ta", 0.8796, 0.8793, 0.9929], ["O", 0.6769, 0.9316, 0.3286], ["O", 0.2792, 0.261, 0.0584], ["O", 0.7719, 0.6836, 0.4902], ["O", 0.0169, 0.8631, 0.0673], ["O", 0.5667, 0.0185, 0.6486], ["O", 0.7798, 0.114, 0.4057], ["O", 0.9614, 0.0993, 0.283]]}, "structure_after_r2scan": {"lattice_angstrom": [[11.172, -0.051, -0.346], [-0.051, 11.331, -0.124], [-0.346, -0.124, 11.588]], "sites_fractional": [["Si", 0.1628, 0.6304, 0.4097], ["Ta", 0.2866, 0.9154, 0.6623], ["Si", 0.7846, 0.3428, 0.0366], ["Ta", 0.6853, 0.6002, 0.5958], ["Ta", 0.1737, 0.5553, 0.9217], ["O", 0.2523, 0.5992, 0.5249], ["O", 0.2311, 0.411, 0.8714], ["Ta", 0.6057, 0.0533, 0.1076], ["O", 0.0981, 0.4908, 0.0648], ["O", 0.2238, 0.0642, 0.6242], ["O", 0.0544, 0.2326, 0.9349], ["O", 0.307, 0.8565, 0.5035], ["O", 0.3239, 0.6178, 0.9852], ["Ta", 0.3638, 0.3111, 0.8152], ["O", 0.1292, 0.5315, 0.3074], ["O", 0.7755, 0.7372, 0.0085], ["O", 0.5763, 0.6052, 0.0362], ["O", 0.0219, 0.1657, 0.7027], ["O", 0.4178, 0.7642, 0.6577], ["O", 0.7559, 0.1652, 0.7425], ["O", 0.0398, 0.366, 0.5911], ["O", 0.9034, 0.4041, 0.3791], ["Ta", 0.8271, 0.0256, 0.2755], ["O", 0.6603, 0.7574, 0.658], ["Ta", 0.0326, 0.722, 0.7589], ["O", 0.8925, 0.3603, 0.7825], ["Ta", 0.1501, 0.8796, 0.0262], ["Ta", 0.5595, 0.8475, 0.7515], ["O", 0.99, 0.5843, 0.8878], ["O", 0.1685, 0.0022, 0.359], ["O", 0.4046, 0.946, 0.7792], ["O", 0.0961, 0.7643, 0.3921], ["O", 0.9092, 0.7986, 0.8326], ["O", 0.5078, 0.2354, 0.7613], ["O", 0.3988, 0.9213, 0.2893], ["Ta", 0.1368, 0.1525, 0.2846], ["Ta", 0.14, 0.2164, 0.6048], ["O", 0.9004, 0.0295, 0.8792], ["O", 0.903, 0.5878, 0.1898], ["O", 0.3076, 0.174, 0.87], ["Ta", 0.0221, 0.4576, 0.1969], ["O", 0.5908, 0.0989, 0.9537], ["O", 0.302, 0.21, 0.2915], ["O", 0.7963, 0.4741, 0.9778], ["O", 0.6442, 0.3287, 0.3657], ["Ta", 0.187, 0.1523, 0.9856], ["Ta", 0.6132, 0.1077, 0.7871], ["Ta", 0.7457, 0.6308, 0.1324], ["O", 0.9217, 0.5901, 0.6805], ["O", 0.5243, 0.5741, 0.5459], ["Ta", 0.9326, 0.7622, 0.4594], ["O", 0.6993, 0.5528, 0.753], ["O", 0.1138, 0.2029, 0.4448], ["Ta", 0.8517, 0.5064, 0.8233], ["O", 0.2749, 0.3054, 0.6649], ["O", 0.1703, 0.067, 0.1271], ["O", 0.1799, 0.8237, 0.1807], ["O", 0.5206, 0.7653, 0.4191], ["O", 0.4795, 0.1472, 0.1618], ["Ta", 0.3986, 0.6901, 0.5087], ["Ta", 0.7778, 0.2895, 0.3113], ["O", 0.6955, 0.7381, 0.2399], ["O", 0.4423, 0.3815, 0.1914], ["O", 0.4557, 0.7147, 0.1837], ["O", 0.0232, 0.6013, 0.477], ["O", 0.1628, 0.8327, 0.7195], ["Ta", 0.9141, 0.1806, 0.8291], ["O", 0.16, 0.6043, 0.7655], ["Ta", 0.547, 0.8306, 0.2736], ["O", 0.1259, 0.7465, 0.9282], ["O", 0.8271, 0.2374, 0.9591], ["O", 0.0796, 0.3011, 0.2251], ["O", 0.3241, 0.8572, 0.01], ["O", 0.7278, 0.1631, 0.1921], ["O", 0.7683, 0.4514, 0.5641], ["O", 0.6419, 0.3216, 0.0454], ["O", 0.5426, 0.8949, 0.0955], ["O", 0.4575, 0.4039, 0.9298], ["O", 0.2933, 0.6917, 0.3544], ["Ta", 0.4401, 0.7438, 0.0205], ["Ta", 0.9312, 0.4706, 0.5324], ["Si", 0.3814, 0.2489, 0.187], ["O", 0.6737, 0.49, 0.1891], ["O", 0.9679, 0.8056, 0.6068], ["O", 0.6844, 0.9297, 0.8502], ["O", 0.8622, 0.3544, 0.1599], ["O", 0.7745, 0.9756, 0.0982], ["O", 0.5209, 0.7603, 0.8803], ["O", 0.1595, 0.0007, 0.9139], ["Ta", 0.2495, 0.8655, 0.3271], ["Ta", 0.5377, 0.4457, 0.078], ["O", 0.8761, 0.892, 0.3707], ["Ta", 0.835, 0.8868, 0.9577], ["O", 0.6479, 0.9732, 0.2811], ["O", 0.2887, 0.2599, 0.0751], ["O", 0.7949, 0.6643, 0.4807], ["O", 0.981, 0.8876, 0.047], ["O", 0.575, 0.9997, 0.6671], ["O", 0.8209, 0.1469, 0.392], ["O", 0.9755, 0.0811, 0.2394]]}, "run_times": ["r²SCAN and HSE06 on the channel's crystal in our DFT code (8 atoms): 26 s on 16 vCPUs (Intel Xeon).", "melt, quench and vibrations of the glass with PET-MAD, 6 runs (100 atoms): 1,555 to 1,980 s each on 4 vCPUs (AMD EPYC).", "r²SCAN relaxation of the glass in our DFT code, 6 runs (100 atoms): 198 to 371 s each on 16 vCPUs (AMD EPYC, Intel Xeon).", "levels of the glass in our DFT code, once with HSE06 and twice with dielectric-dependent PBE0, 6 runs (100 atoms): 230 to 503 s each on 16 vCPUs (AMD EPYC, Intel Xeon).", "melt and quench of the insulator on the channel with PET-MAD, 10 runs (211 atoms): 516 to 1,146 s each on 16 vCPUs (AMD EPYC, Intel Xeon).", "r²SCAN relaxation of the stack in our DFT code, 10 runs (211 atoms): 129 to 373 s each on 16 vCPUs (AMD EPYC, Intel Xeon)."]}